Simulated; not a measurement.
{"formula": "MgZn2Te3", "space_group": "Cc", "property": "large polarons", "method": {"name": "r²SCAN+rVV10, by Fröhlich's model and Feynman's solution of it, from the band masses, the Born charges and the vibrations at Γ, with the response to a field in r²SCAN", "program": "dft", "known_error": "In our tests on six simple semiconductors and halides, the electrons' coupling lay within 20% of the value that follows from measurements in five (listed by Devreese, arXiv:cond-mat/0004497) and was half of it in CuCl (whose measured phonon we took from memory), and holes, edges of d or f bands and compounds of Pb, Bi or Po weren't tested."}, "notes": ["Spin–orbit coupling is left out. Where an edge is made of the levels of Te, other than s levels, it can change that carrier's mass severalfold, and the other values change with the mass.", "Masses are in electron masses, at the polar phonons' energy from each band edge, and α is the Fröhlich coupling. The model leaves out short-range forces, which can trap a carrier whatever its α.", "The remaining notes are on the crystal's structure and ground state.", "The gap in r²SCAN+rVV10 is typically 20 to 30% too narrow, by our tests.", "With spin–orbit coupling a gap in r²SCAN+rVV10 is usually too narrow, so it needn't be nearer the real one than the gap without."], "values": {"electron_frohlich_coupling": 0.342, "electron_polaron_binding_meV": 9.6, "electron_polaron_mass_m_e": 0.16, "hole_frohlich_coupling": 0.706, "hole_polaron_binding_meV": 20, "hole_polaron_mass_m_e": 0.66, "mean_longitudinal_polar_phonon_meV": 28}, "structure": {"cell": {"a": 7.594, "b": 13.187, "c": 7.57, "beta": 109.24}, "sites": [["Mg", "4a", 0, 0.0854, 0], ["Zn", "4a", 0.0005, 0.2537, 0.4993], ["Zn", "4a", 0.0011, 0.417, -0.0005], ["Te", "4a", 0.3681, 0.4094, 0.1139], ["Te", "4a", 0.3702, 0.2424, 0.6284], ["Te", "4a", 0.3875, 0.082, 0.1295]], "relaxed_in": "r²SCAN+rVV10", "starting_structure": "a calculated one from the Alexandria database"}, "ground_state": {"method": "r²SCAN+rVV10", "program": "dft", "energy_above_hull_meV_per_atom": 15, "magnetic_order": "none"}, "notes_on_the_results": {"notes": ["ε∞ is 6.72 and ε₀ is 9.22, and 1/ε∞ − 1/ε₀, as a mean over directions, is 0.0404. The longitudinal polar modes that screen most lie between 23 and 34 meV.", "Electrons, at Γ: the conductivity mass is 0.15, and α uses ⟨√m⟩² = 0.15. Summed over the polar modes, α is 0.34, and with a mean phonon of 28 meV the length √(ħ/2mω) is 30.5 Å. The polaron is bound by 9.6 meV, and its mass is 0.16.", "Holes, at Γ: the conductivity mass is 0.58, and α uses ⟨√m⟩² = 0.62, over 3 bands. Summed over the polar modes, α is 0.71, and with a mean phonon of 28 meV the length √(ħ/2mω) is 14.8 Å. The polaron is bound by 20.0 meV, and its mass is 0.66. By direction and band, the masses run from about 0.12 to 2.8 or more, so one mass stands for them only roughly.", "Each band within 0.12 eV of an edge is calculated out to 0.4 Å⁻¹ from it, and interpolated smoothly between the calculated directions. The conductivity mass is from the carriers' mean squared speed in those bands, by Boltzmann's weights. Their kT is set to two fifths of the phonons' energy, so that a parabolic band's current would be carried at that energy.", "For the coupling and the range of masses, a band is taken as a parabola in each direction, which understates α and the polaron's mass where it flattens further out. Where it doesn't reach the phonons' energy, the parabola is fitted where it comes nearest to that, and is rough. In the coupling, a split-off band counts by its Boltzmann factor at 300 K, or is left out if it's over 0.04 eV away and flat in some direction. A polaron's mass is the conductivity mass times the factor that Feynman's whole solution gives for the ellipsoid that best fits its band."]}, "run_times": {"this_property": ["r²SCAN+rVV10 finite-difference Γ-point phonons with their ground state (12 atoms, 36 k-points): 3.3 min on 16 vCPUs (AMD EPYC).", "r²SCAN DFPT permittivity and Born charges with their ground state (12 atoms, 36 k-points, 108-point k-mesh for the density and further k-points of its own for the field's response): 10 min on 4 vCPUs (Intel Xeon 6975P-C).", "r²SCAN+rVV10 single point with band energies (12 atoms, 3×3×3 k-mesh, bands at 105 k-points): 23 s on 16 vCPUs (AMD EPYC).", "r²SCAN+rVV10 single point with band energies (12 atoms, 3×3×3 k-mesh, bands at 169 k-points): 67 s on 4 vCPUs (Intel Xeon).", "Together these used 1.7 vCPU-hours."]}}